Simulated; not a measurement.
{"formula": "NaTiP2O7", "space_group": "P2_1/c", "property": "refractive index and optical absorption", "method": {"name": "r²SCAN+U by independent particles, moved to HSE06's gap, without excitons, local fields, phonons or spin–orbit coupling", "program": "dft", "known_error": "We have no test on magnets, and in our tests on 54 other crystals with direct gaps over 1.2 eV, it missed the refractive index measured below the gap by 3% on average."}, "notes": ["In a magnet one shift for all transitions is crude, and those within an ion's own shell, which colour many such crystals, are missing.", "The onsets share the error of HSE06's gap. In our tests on seven magnetic oxides of Ti or V, HSE06's gap was 0.9 to 2.2 eV wider than the measured one.", "The remaining notes are on the crystal's structure and ground state.", "r²SCAN+U can choose the wrong magnetic order, or give one to a crystal that really has none.", "A U can give moments to a compound with one d electron that really has none, as it does the metal SrVO₃, and VO₂, whose ions really pair."], "caution": "The crystal's structure or ground state is in some doubt; see the notes after the results.", "values": {"refractive_index_at_long_wavelengths": 1.66, "electronic_permittivity": 2.75, "refractive_index_at_589_nm": 1.68, "refractive_index_at_589_nm_by_polarisation": {"at 3° from a": 1.66, "along b": 1.69, "nearly perpendicular to the ab plane": 1.69}, "birefringence_at_long_wavelengths": 0.028, "birefringence_at_589_nm": 0.03, "abbe_number": 45, "onset_of_direct_absorption_at_1_per_μm_eV": 3.19, "onset_above_band_gap_eV": 0.12, "onset_of_direct_absorption_at_10_per_μm_eV": 5.96, "direct_absorption_at_589_nm_per_μm": 0, "efficiency_of_an_ideal_solar_cell_0.5_μm_thick_by_direct_absorption_percent": 1.4}, "structure": {"cell": {"a": 7.408, "b": 7.916, "c": 9.787, "beta": 111.8}, "sites": [["Na", "4e", 0.2158, 0.0216, 0.2108], ["Ti", "4e", 0.2392, 0.0082, 0.7508], ["P", "4e", 0.1729, 0.713, 0.9552], ["P", "4e", 0.4273, 0.2447, 0.0433], ["O", "4e", 0.036, 0.5836, 0.8552], ["O", "4e", 0.1284, 0.607, 0.3969], ["O", "4e", 0.1953, 0.704, 0.1154], ["O", "4e", 0.3172, 0.2171, 0.8796], ["O", "4e", 0.3218, 0.1356, 0.6059], ["O", "4e", 0.3742, 0.6578, 0.939], ["O", "4e", 0.4845, 0.0816, 0.132]], "relaxed_in": "r²SCAN+U (U = 1.4 eV on Ti)", "starting_structure": "a calculated one from the Materials Project"}, "ground_state": {"method": "r²SCAN+U", "program": "dft", "energy_above_hull_meV_per_atom": 0, "magnetic_order": "ferromagnetic", "kind_of_order_is_decided_in_this_method": false}, "notes_on_the_results": {"notes": ["Every transition is moved up by 1.17 eV, which makes the least direct gap 3.08 eV, as in HSE06. That is also its band gap.", "The transition across r²SCAN+U's least direct gap, at Γ, is forbidden or nearly so: its Kane energy 2|p|²/m is under 0.01 eV. No transition at that point up to 3.0 eV higher has a mean Kane energy of 1 eV.", "The polarisations' onsets lie close together: their spread, from where one reaches 1 per μm to where all do, is 0.06 eV.", "Up to 10 eV, the mean ε₂, smoothed by 0.1 eV, has peaks of 1.3 at 7.0 eV and 2.1 at 9.4 eV.", "Sunlight (AM1.5G) offers 1.5 mA/cm² above the band gap of 3.08 eV, of which a film 500 nm thick on a mirror, with no reflection at its front, absorbs 0.5. With only the radiative loss of a perfect absorber with that gap, a film's efficiency would be 1.4%.", "The remaining notes are on the crystal's structure and ground state.", "The magnetic order is undecided, since the lowest states are too close to rank with confidence.", "The gap depends on the order: in r²SCAN+U and on the same k-points, another state, with opposed spins and no net moment, has a gap that is 0.12 eV wider."]}, "run_times": {"this_property": ["HSE06 single point with band energies (44 atoms, 20 k-points, bands at 8 k-points, spin-polarised): 1.8 min on 32 vCPUs (AMD EPYC).", "r²SCAN+U single point with independent-particle optics (44 atoms, 72 k-points, 36-point k-mesh for the optics, 288 bands, k·p interpolation between the k-points, spin-polarised): 1.8 min on 16 vCPUs (AMD EPYC).", "r²SCAN+U single point with independent-particle optics (44 atoms, 72 k-points, 1 k-point for the optics, 80 empty bands, spin-polarised): 2.5 min on 16 vCPUs (AMD EPYC).", "Together these used 2.1 vCPU-hours."]}}